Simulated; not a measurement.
{"formula": "KBBr4", "space_group": "Pmn2_1", "property": "Bader charges", "method": {"name": "r²SCAN+rVV10, with Bader's analysis of the density", "program": "our DFT code", "known_error": "In our tests on over 100 crystals, our DFT code's and VASP's mean charges of an element differed by 0.01 e in the median, and by about 0.3 e at most, in perchlorates, where our DFT code's match a calculation with all the electrons."}, "notes": ["A Bader charge is not an oxidation state: in a salt it's usually smaller, and in an alloy it also counts how the atoms share the space.", "Our own script averages the atoms' charges, and gives any maximum of the density on a bond between two like atoms of a non-metal or metalloid to those atoms.", "The remaining notes are on the crystal's structure and ground state.", "The gap of a halide in r²SCAN+rVV10 is typically 25 to 35% too narrow, by our tests."], "caution": "The crystal's structure or ground state is in some doubt; see the notes after the results.", "structure": {"cell": {"a": 9.371, "b": 5.944, "c": 6.551}, "sites": [["K", "2a", 0, 0.2112, 0], ["B", "2a", 0, 0.8376, 0.5349], ["Br", "2a", 0, 0.1777, 0.5147], ["Br", "2a", 0, 0.7176, 0.2454], ["Br", "4b", 0.1736, 0.7346, 0.6939]], "relaxed_in": "r²SCAN+rVV10", "starting_structure": "a calculated one from the Open Quantum Materials Database"}, "values": {"mean_charges_e": {"K": 0.87, "B": 1.52, "Br": -0.6}, "mean_basin_volumes_Å3": {"K": 22.6, "B": 4.4, "Br": 38.6}}, "ground_state": {"method": "r²SCAN+rVV10", "program": "our DFT code", "energy_above_hull_meV_per_atom": 15, "magnetic_order": "none"}, "notes_on_the_results": {"notes": ["The remaining notes are on the crystal's structure and ground state.", "The crystal's relaxation moved far from the starting structure.", "The crystal lies 15 meV per atom above another structure of this formula, one built by analogy with a form of KGaBr₄, in space group R3c."]}, "run_times": {"this_property": ["Our DFT code, r²SCAN+rVV10 single point with Bader charges (12 atoms, 96 k-points): 53 s on 4 vCPUs (Intel Xeon)."]}}